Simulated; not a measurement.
{"formula": "BaSnSb", "space_group": "P-6m2", "property": "Mössbauer parameters", "of": {"nucleus": "121Sb"}, "method": {"name": "r²SCAN+rVV10", "program": "dft", "known_error": "In our tests its isomer shifts missed 16 measured ones by 0.5 mm/s on average, and its quadrupole couplings missed 83 measured ones of various elements, three of them Sb's, by 10% in the median."}, "notes": ["The parameters are for atoms at rest. Velocities are for the γ ray of 37.13 keV. The coupling is eQVzz, for the ground level's tabulated quadrupole moment Q of −543 mb (Stone, IAEA, INDC(NDS)-0833, 2021).", "The isomer shift is against InSb, from the density at the nucleus by a straight line that is fitted to the measured shifts of 16 sites. In our tests that line put InSb itself at +0.47 mm/s, and not at zero. How well it ranks similar crystals hasn't been tested.", "Spin–orbit coupling is left out, which can move the gradients at and beside Sn and Sb. In our tests it moved some heavy elements' by next to nothing, and Bi's in Bi₂Se₃ by over half."], "structure": {"cell": {"a": 5.151, "c": 4.699}, "sites": [["Ba", "1a", 0, 0, 0], ["Sn", "1d", "1/3", "2/3", 0.5], ["Sb", "1f", "2/3", "1/3", 0.5]], "relaxed_in": "r²SCAN+rVV10", "starting_structure": "a calculated one from the Alexandria database"}, "values": {"sites": {"Sb": {"isomer_shift_mm_per_s": -1.6, "quadrupole_coupling_mm_per_s": 9.91, "Vzz_1e21_V_per_m2": -22.6, "asymmetry": 0, "Vzz_axis": "along c"}}}, "ground_state": {"method": "r²SCAN+rVV10", "program": "dft", "energy_above_hull_meV_per_atom": 104, "magnetic_order": "none"}, "notes_on_the_results": {"notes": ["By Löwdin's projections, Sb's valence shell holds 1.65 s and 3.45 p electrons, of which the p orbital along the axis of Vzz holds 1.35 electrons, and the two across it 1.05 each on average. These counts move charge from anions to cations, so they compare only between sites with like neighbours, and to about 0.03 electron. In our tests such counts followed large changes of a gradient, but not always those of about 10%. In a few test crystals an s electron was worth about −19 mm/s of shift, and a p electron +1."]}, "run_times": {"this_property": ["r²SCAN+rVV10 single point with electric field gradients (3 atoms, 11,616 k-points): 19 s on 16 vCPUs (Intel Xeon).", "r²SCAN+rVV10 single point with electric field gradients (3 atoms, 4,608 k-points): 50 s on 4 vCPUs (Intel Xeon).", "r²SCAN+rVV10 single point (3 atoms, 2,366 k-points): 19 s on 4 vCPUs (Intel Xeon).", "Together these used 9.7 vCPU-minutes."]}}